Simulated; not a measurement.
{"formula": "V2Si", "space_group": "Pnma", "property": "relaxed structure and formation energy", "method": {"name": "r²SCAN", "program": "dft", "known_error": "On alloys and other crystals with few anions or none in our tests, it missed measured formation enthalpies by 0.05 eV per atom and volumes by 1.5% on average. Its competing phases and elements may have used one too. Put on one zero, their energies agreed within 0.13 meV per atom in nine of ten, but about one magnetic run in fifty ended in another state."}, "notes": ["A learned potential took the relaxation's first steps, and DFT finished it. No distortion of lower symmetry was looked for, except any that an order of spins or orbitals brings, so the crystal may be unstable against one.", "The hull is built from a list of measured and predicted phases of these elements, in the same method. Most of those were relaxed by a learned potential and then loosely by DFT, which in a few left the potential's cell as it was.", "In our tests the cohesive energies of 22 transition metals missed by 0.4 eV per atom on average, and a compound carries its elements' errors in proportion.", "The states at the Fermi level are averaged over about 0.1 eV.", "A label such as V1 counts that element's sites, in the structure's order.", "The formation energy is relative to bcc V and diamond Si."], "values": {"formation_energy_eV_per_atom": -0.487, "energy_above_hull_meV_per_atom": 98, "cohesive_energy_eV_per_atom": 5.16, "band_gap_eV": 0.0, "states_at_fermi_level_per_eV_per_atom": 0.51, "unenhanced_sommerfeld_coefficient_mJ_per_K2_per_mol_of_atoms": 1.2, "density_g_per_cm3": 5.58, "volume_Å3_per_atom": 12.9, "magnetic_order": "none", "dimensions_of_bonding": 3, "is_polar": false, "nearest_neighbours_Å": {"V–Si": 2.5, "V–V": 2.55}, "neighbours": {"V1": "9 V (5 at 2.55 to 2.65 and 4 at 3.08 to 3.23 Å) and 5 Si (2 at 2.55, 1 at 2.58 and 2 at 2.60 Å)", "V2": "5 Si at 2.50 to 2.71 Å and 9 V (5 at 2.55 to 2.65 and 4 at 3.08 to 3.23 Å)", "Si": "10 V at 2.50 to 2.71 Å"}, "shortest_distances_of_other_pairs_Å": {"Si–Si": 3.13}, "lowest_mixture_of_other_formulas": [{"formula": "V5Si3", "space_group": "I4/mcm", "share_of_atoms": 0.667, "formation_energy_eV_per_atom": -0.622, "structure_is_from": "the Materials Project"}, {"formula": "V3Si", "space_group": "Pm-3n", "share_of_atoms": 0.333, "formation_energy_eV_per_atom": -0.509, "structure_is_from": "the Materials Project"}], "energy_above_that_mixture_meV_per_atom": 98}, "measured": ["Measured on V2Si (phase not stated): density 5.48 g/cm³ (288 to 298 K)."], "structure": {"cell": {"a": 5.042, "b": 4.027, "c": 7.625}, "sites": [["V", "4c", 0.1257, 0.25, 0.2081], ["V", "4c", 0.141, 0.25, 0.5429], ["Si", "4c", 0.1621, 0.25, 0.8713]], "relaxed_in": "r²SCAN", "before_relaxation": {"source": "a calculated one from the Open Quantum Materials Database", "space_group": "Pnma", "cell": {"a": 5.037, "b": 4.041, "c": 7.653}, "sites": [["V", "4c", 0.1267, 0.25, 0.2097], ["V", "4c", 0.1403, 0.25, 0.5423], ["Si", "4c", 0.1595, 0.25, 0.8721]]}}, "notes_on_the_results": {"notes": ["Another structure of this formula, one built by analogy with a form of Ta₂Si, in space group I4/mcm, lies 14 meV per atom above the crystal.", "No lower state came from starting with parallel or opposed spins."]}, "run_times": {"relaxation_and_ground_state": ["The learned potential PET-OMat, first guess at the structure, which DFT may not use (12 atoms): 16 s on 4 vCPUs (AMD EPYC).", "r²SCAN single point, 13 runs (12 atoms): from 8 s (210 k-points, light settings) to 53 s (210 k-points, spin-polarised, light settings) on 4 vCPUs (AMD EPYC), summing to 5.7 min.", "r²SCAN single point, 4 runs: from 9 s (12 atoms, 600 k-points) to 26 s (24 atoms, 112 k-points, spin-polarised, light settings) on 16 vCPUs (AMD EPYC), summing to 65 s.", "r²SCAN relaxation (12 atoms, 240 k-points, 7 steps): 10 s on 16 vCPUs (AMD EPYC).", "r²SCAN single point with band energies (12 atoms, 288 k-points, bands at 250 k-points): 13 s on 16 vCPUs (AMD EPYC).", "Together these used 47 vCPU-minutes."]}}